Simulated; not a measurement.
{"material": "amorphous Si₆₅Mg₂₂Zr₇Al₆ oxynitride with 10% N", "family": "silicate glasses and oxynitrides", "design": {"base": "Si", "second": "Zr", "second_percent": 7, "third": "Mg", "third_percent": 22, "fourth": "Al", "fourth_percent": 6, "nitrogen": 10}, "nominal_atomic_percent": {"Al": 2.25, "Mg": 8.25, "N": 6.25, "O": 56.25, "Si": 24.38, "Zr": 2.62}, "method": "One cell of this glass, which learned potentials quenched from the melt and DFT then relaxed. One cell's values scatter about the glass's. Springs kept the hot anions from pairing. So fast a quench leaves more disorder than a real glass has, and the composition may really crystallise or unmix. VASP then calculated the cells in r²SCAN+rVV10 at one k-point, without spin. A cell counts as relaxed if no force is over 0.15 eV/Å. A learned potential proposes how the ions follow a strain or a field, and directions in which it slides are pinned. That can leave one cell's modulus a fifth too high. The moduli are Voigt's averages, an upper bound. Neighbours are counted within 1.32 times the cation's usual distance to its three nearest anions, and their means are over the cations. The mean bond length averages each kind of bond's median. The formation energy is from the elements' crystals and molecules, whose runs had their own cutoff and k-meshes, with no correction. The electrons' responses are plain r²SCAN's. The spectrum is of independent electrons on a finer mesh, with the empty bands raised by HSE06's shift. Tauc's line is fitted where α is 30,000 to 200,000 per cm, and no gap is given where it ends well below the cells' lowest transitions. The index is at 633 nm, from ε∞ in a finite field, with that spectrum's dispersion.", "check_against_measurements": {"summary": "Against measurements on dense films and bulk glasses of oxides and oxynitrides, this method's mean error, and its root-mean-square error in a change, were: density 1% low and 5% (45 cases); Young's modulus 18% low and 21% (29 cases); index 1% high and 3% (34 cases); dielectric constant κ 3% low and 37% (76 cases); Tauc gap 13% low and 23% (31 cases, and 1 with no value). Over amorphous materials of all sorts, they were 1% high and 2% for 50 bond lengths, and 1% high and 13% for 53 coordination numbers. No formation energy or thermal conductivity was compared.", "properties": {"density": {"bar": "met", "least_change_taken_as_resolved": "12%"}, "Young's modulus": {"bar": "missed, with an error in a change of 21% (23% among films), against a bar of 11% and 64% for predicting no change", "least_change_taken_as_resolved": "26%"}, "refractive index": {"bar": "missed, with an error in a change of 4.1% among films, against a bar of 3.5% and 19% for predicting no change", "least_change_taken_as_resolved": "7%"}, "dielectric constant κ": {"bar": "missed, with an error in a change of 37% (45% among films), against a bar of 15% and 90% for predicting no change", "least_change_taken_as_resolved": "57%"}, "Tauc gap": {"bar": "missed, with an error in a change of 23%, against a bar of 9% and 39% for predicting no change", "least_change_taken_as_resolved": "26%"}, "mean bond length": {"bar": "missed, with an error in a change of 2.7% among films, against a bar of 2% and 22% for predicting no change", "least_change_taken_as_resolved": "4%"}, "mean coordination number": {"bar": "missed, with an error in a change of 13% (15% among films), against a bar of 10% and 69% for predicting no change", "least_change_taken_as_resolved": "17%"}}}, "atoms_in_the_cell": {"Al": 3, "Mg": 9, "N": 7, "O": 57, "Si": 25, "Zr": 2}, "density_g_per_cm3": 2.835, "youngs_modulus_gpa": 108.454, "mean_coordination": 4.308, "mean_bond_length_angstrom": 1.796, "formation_energy_ev_per_atom": -2.791, "static_dielectric_constant": 6.853, "refractive_index": 1.641, "tauc_gap_ev": 5.777, "bulk_modulus_gpa": 75.302, "shear_modulus_gpa": 43.039, "electronic_dielectric_constant": 2.651, "hse06_gap_between_levels_at_gamma_ev": 5.083, "failures": [], "structure_from_the_learned_potential": {"cubic_cell_side_angstrom": 10.9, "positions_angstrom": {"Al": [[1.042, 7.705, 9.6], [1.932, 5.919, 7.858], [8.217, 3.49, 8.003]], "Mg": [[2.887, 1.314, 1.791], [1.158, 1.754, 4.637], [3.102, 4.091, 5.985], [0.484, 2.974, 7.578], [6.54, 8.251, 6.541], [3.277, 0.947, 6.587], [10.609, 3.028, 2.369], [8.464, 8.454, 3.266], [8.956, 4.126, 10.703]], "N": [[6.072, 10.153, 10.663], [4.041, 9.287, 0.791], [10.632, 0.92, 2.948], [3.693, 1.005, 10.77], [0.07, 4.098, 10.732], [2.111, 8.071, 2.345], [10.395, 8.839, 2.544]], "O": [[5.492, 7.269, 4.228], [8.239, 4.654, 5.067], [7.901, 6.431, 2.886], [1.709, 10.557, 1.63], [2.292, 4.994, 1.272], [6.497, 4.374, 2.887], [6.307, 9.088, 2.478], [2.449, 7.706, 4.943], [3.789, 9.748, 9.037], [0.241, 6.568, 0.997], [3.618, 5.276, 7.646], [1.443, 10.093, 4.078], [4.592, 4.024, 4.691], [10.333, 7.179, 9.321], [2.037, 7.801, 8.055], [8.29, 10.565, 3.894], [4.771, 5.607, 0.866], [6.561, 3.212, 7.609], [4.093, 2.179, 8.263], [0.289, 5.098, 7.94], [8.533, 10.7, 9.692], [6.037, 9.655, 5.103], [3.771, 3.682, 10.4], [1.404, 2.433, 1.306], [10.554, 1.346, 10.642], [8.219, 8.054, 5.231], [10.697, 3.361, 4.376], [5.256, 1.266, 6.329], [3.033, 1.901, 3.837], [8.711, 4.947, 8.884], [10.351, 0.595, 5.506], [3.974, 9.485, 3.661], [8.005, 0.56, 6.617], [5.64, 6.004, 9.257], [0.019, 7.582, 5.751], [9.475, 3.194, 6.761], [9.023, 6.745, 7.2], [8.981, 4.026, 1.837], [1.746, 5.539, 5.987], [1.528, 8.922, 10.637], [0.542, 6.342, 3.589], [6.066, 6.03, 6.601], [5.647, 1.71, 3.671], [7.3, 5.204, 0.429], [1.956, 2.444, 6.358], [8.622, 2.493, 9.428], [1.731, 2.405, 9.398], [4.148, 3.243, 2.056], [4.543, 7.783, 7.472], [6.293, 0.831, 8.758], [3.021, 9.954, 6.622], [8.49, 2.094, 4.445], [9.7, 9.402, 7.026], [1.824, 6.083, 9.824], [10.264, 0.916, 8.075], [6.941, 9.171, 8.163], [6.335, 7.577, 0.388]], "Si": [[6.991, 10.315, 9.239], [3.748, 4.375, 0.965], [9.268, 3.438, 5.133], [2.502, 8.865, 3.836], [5.665, 1.896, 7.769], [9.846, 5.99, 8.363], [1.164, 6.711, 5.046], [5.991, 6.088, 10.832], [4.978, 6.199, 7.775], [2.398, 9.136, 1.057], [9.525, 0.086, 6.84], [9.45, 0.76, 4.091], [4.423, 2.774, 3.627], [9.444, 1.091, 9.511], [4.365, 10.427, 10.409], [5.422, 8.816, 3.857], [0.747, 2.567, 10.757], [9.451, 7.978, 6.256], [3.324, 8.885, 7.742], [0.435, 10.281, 2.718], [3.379, 2.253, 9.747], [0.497, 7.457, 2.354], [1.082, 5.372, 0.243], [7.739, 5.029, 2.078], [5.722, 8.967, 0.918]], "Zr": [[6.727, 0.664, 4.977], [6.486, 5.515, 4.535]]}}, "structure_relaxed_by_dft": {"cubic_cell_side_angstrom": 10.872, "positions_angstrom": {"Al": [[1.031, 7.694, 9.571], [1.92, 5.899, 7.84], [8.196, 3.49, 7.985]], "Mg": [[2.899, 1.308, 1.785], [1.163, 1.746, 4.618], [3.102, 4.063, 5.978], [0.485, 2.958, 7.545], [6.52, 8.214, 6.523], [3.269, 0.94, 6.571], [10.614, 3.042, 2.367], [8.43, 8.438, 3.247], [8.922, 4.099, 10.681]], "N": [[6.068, 10.123, 10.632], [4.043, 9.259, 0.795], [10.605, 0.929, 2.922], [3.693, 1.004, 10.744], [0.066, 4.082, 10.706], [2.103, 8.046, 2.359], [10.366, 8.818, 2.538]], "O": [[5.442, 7.242, 4.213], [8.232, 4.663, 5.055], [7.868, 6.42, 2.874], [1.72, 10.531, 1.637], [2.28, 4.996, 1.277], [6.483, 4.343, 2.888], [6.296, 9.066, 2.482], [2.437, 7.673, 4.948], [3.788, 9.729, 9.001], [0.23, 6.555, 0.993], [3.605, 5.251, 7.641], [1.422, 10.068, 4.084], [4.592, 4.009, 4.689], [10.29, 7.181, 9.303], [2.025, 7.783, 8.029], [8.272, 10.532, 3.889], [4.755, 5.621, 0.868], [6.537, 3.219, 7.593], [4.079, 2.177, 8.237], [0.272, 5.102, 7.915], [8.525, 10.659, 9.664], [6.019, 9.624, 5.103], [3.762, 3.689, 10.367], [1.424, 2.43, 1.304], [10.533, 1.334, 10.623], [8.182, 8.023, 5.204], [10.684, 3.358, 4.366], [5.236, 1.274, 6.299], [3.026, 1.904, 3.816], [8.679, 4.938, 8.877], [10.327, 0.615, 5.48], [3.955, 9.473, 3.656], [7.982, 0.586, 6.608], [5.635, 5.982, 9.234], [0.01, 7.534, 5.756], [9.453, 3.185, 6.748], [8.96, 6.74, 7.193], [8.973, 4.014, 1.839], [1.744, 5.497, 5.972], [1.546, 8.885, 10.619], [0.531, 6.313, 3.579], [6.055, 6.004, 6.582], [5.634, 1.687, 3.635], [7.279, 5.17, 0.43], [1.956, 2.428, 6.34], [8.599, 2.482, 9.402], [1.727, 2.399, 9.366], [4.144, 3.251, 2.047], [4.528, 7.753, 7.45], [6.273, 0.824, 8.73], [3.01, 9.923, 6.584], [8.463, 2.104, 4.427], [9.676, 9.389, 6.985], [1.807, 6.067, 9.793], [10.25, 0.921, 8.051], [6.932, 9.133, 8.132], [6.351, 7.56, 0.39]], "Si": [[6.981, 10.279, 9.207], [3.737, 4.381, 0.961], [9.253, 3.44, 5.121], [2.488, 8.844, 3.852], [5.65, 1.895, 7.745], [9.8, 5.99, 8.349], [1.153, 6.671, 5.039], [5.988, 6.075, 10.806], [4.963, 6.171, 7.758], [2.403, 9.104, 1.072], [9.504, 0.103, 6.812], [9.422, 0.772, 4.063], [4.425, 2.771, 3.609], [9.425, 1.084, 9.489], [4.361, 10.399, 10.378], [5.398, 8.794, 3.854], [0.75, 2.556, 10.732], [9.412, 7.956, 6.236], [3.312, 8.859, 7.713], [0.428, 10.26, 2.707], [3.37, 2.253, 9.722], [0.486, 7.436, 2.351], [1.067, 5.358, 0.243], [7.723, 5.007, 2.08], [5.723, 8.945, 0.916]], "Zr": [[6.712, 0.661, 4.958], [6.463, 5.501, 4.529]]}}, "run_times": ["melt and quench on the learned potential PET-MAD-S 1.6 (with VASP's single points, to correct its pressure), 6 runs (96 to 103 atoms): 2,855 to 6,900 s each on 4 vCPUs (AMD EPYC, Intel Xeon).", "r²SCAN+rVV10 relaxation in VASP, 6 runs (96 to 103 atoms): 318 to 380 s each on 16 vCPUs (AMD EPYC).", "r²SCAN response to a field in VASP, 4 runs (96 to 103 atoms): 1,033 to 1,740 s each on 16 vCPUs (AMD EPYC).", "r²SCAN+rVV10 force constants in VASP, 4 runs (96 to 103 atoms): 337 to 654 s each on 16 vCPUs (AMD EPYC, Intel Xeon).", "r²SCAN+rVV10 elastic constants in VASP, 6 runs (96 to 103 atoms): 648 to 1,016 s each on 16 vCPUs (AMD EPYC, Intel Xeon).", "HSE06 levels in VASP, 4 runs (96 to 103 atoms): 118 to 152 s each on 16 vCPUs (AMD EPYC).", "r²SCAN optical spectrum in VASP, 4 runs (96 to 103 atoms): 526 to 748 s each on 16 vCPUs (AMD EPYC)."]}